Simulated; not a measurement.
{"formula": "Tl5TaSe6", "space_group": "C2/m", "property": "plasma frequency and Fermi velocity", "method": {"name": "r²SCAN+rVV10", "program": "The DFT code and BoltzTraP2 26.3.1", "known_error": "In our tests on 28 metals, its plasma frequencies missed the measured ones by 13% in the median and were mostly too high, most of all in the magnets Fe and FeSn, at 1.7 and 2.6 times the measured."}, "notes": ["BoltzTraP2 interpolated the bands from 1459 irreducible k-points. The sums over the Fermi surface are at 300 K, without spin–orbit coupling. The plasma frequency is Drude's, unscreened. All electrons are taken to have one mean free path λ, which isn't calculated. Correlations that make electrons heavier are left out."], "values": {"plasma_frequency_eV": 1.97, "rms_fermi_velocity_1e5_m_per_s": 3.98, "resistivity_times_mean_free_path_1e-16_ohm_m2": 53.9, "lowest_plasma_frequency_eV": 1.68, "highest_plasma_frequency_eV": 2.35, "resistivity_times_mean_free_path_along_best_axis_1e-16_ohm_m2": 39.0, "resistivity_times_mean_free_path_along_worst_axis_1e-16_ohm_m2": 76.6}, "structure": {"cell": {"a": 7.304, "b": 12.465, "c": 7.588, "beta": 107.53}, "sites": [["Tl", "2a", 0, 0, 0], ["Tl", "4g", 0, 0.3235, 0], ["Tl", "4h", 0, 0.1632, 0.5], ["Ta", "2d", 0, 0.5, 0.5], ["Se", "4i", 0.2837, 0, 0.7186], ["Se", "8j", 0.213, 0.3542, 0.7018]], "relaxed_in": "r²SCAN+rVV10", "starting_structure": "a calculated one from the Alexandria database"}, "ground_state": {"method": "r²SCAN+rVV10", "program": "dft", "energy_above_hull_meV_per_atom": 34, "magnetic_order": "none"}, "notes_on_the_results": {"notes": ["The plasma frequency is 2.35 eV at 5° from a, 1.83 along b and 1.68 at 5° from the normal to the ab plane, with a root mean square of 1.97. On their own k-mesh, these sums have 0.26 states per eV and atom at the Fermi level.", "The resistivity times λ is 39.0 × 10⁻¹⁶ Ω m² at 3° from a, 59.0 along b and 76.6 at 3° from the normal to the ab plane, with a harmonic mean of 53.9."]}, "run_times": {"this_property": ["r²SCAN+rVV10 single point with band energies, 7 runs (12 atoms, 160 k-points): from 9 s (bands at 75 k-points) to 71 s (bands at 1,459 k-points) on 16 vCPUs, summing to 4.4 min.", "BoltzTraP2, band interpolation and Boltzmann transport, 4 runs (12 atoms): from 3 s (3 bands, 75 irreducible k-points) to 9 s (4 bands, 1,459 irreducible k-points) on 4 vCPUs (Intel Xeon), summing to 19 s.", "Together these used 71 vCPU-minutes."]}}